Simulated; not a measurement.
{"formula": "Na3Cr3GeO8", "space_group": "R-3m", "property": "Bader charges", "method": {"name": "r²SCAN+U (U = 1 eV on Cr), with Bader's analysis of the density", "program": "our DFT code", "known_error": "In our tests on over 100 crystals, our DFT code's and VASP's mean charges of an element differed by 0.01 e in the median, and by about 0.3 e at most, in perchlorates, where our DFT code's match a calculation with all the electrons."}, "notes": ["A Bader charge is not an oxidation state: in a salt it's usually smaller, and in an alloy it also counts how the atoms share the space.", "Our own script averages the atoms' charges, and gives any maximum of the density on a bond between two like atoms of a non-metal or metalloid to those atoms.", "The remaining notes are on the crystal's structure and ground state.", "In our tests on oxides, the gap in r²SCAN with a U missed measured ones by 0.5 eV on average, and was about as often too wide as too narrow.", "r²SCAN+U can choose the wrong magnetic order, or give one to a crystal that really has none."], "caution": "The crystal's structure or ground state is in some doubt; see the notes after the results.", "values": {"mean_charges_e": {"Na": 0.87, "Cr": 1.84, "Ge": 2.45, "O": -1.32}, "mean_basin_volumes_Å3": {"Na": 7.8, "Cr": 7.9, "Ge": 6.2, "O": 13.5}}, "structure": {"cell": {"a": 5.883, "c": 16.205}, "sites": [["Na", "9d", 0.5, 0, 0.5], ["Cr", "9e", 0.5, 0, 0], ["Ge", "3a", 0, 0, 0], ["O", "6c", 0, 0, 0.2681], ["O", "18h", 0.159, 0.841, 0.0628]], "relaxed_in": "r²SCAN+U (U = 1 eV on Cr)", "starting_structure": "a calculated one from the Alexandria database"}, "ground_state": {"method": "r²SCAN+U", "program": "our DFT code", "energy_above_hull_meV_per_atom": 0, "magnetic_order": "antiferromagnetic", "kind_of_order_is_decided_in_this_method": false}, "notes_on_the_results": {"notes": ["The remaining notes are on the crystal's structure and ground state.", "The magnetic order is undecided, since the lowest states are too close to rank with confidence.", "In rougher runs, whose k-points may differ, another magnetic order lies only 0.6 meV per Cr above the one that is given, and has a gap in r²SCAN+U that is about 0.3 eV narrower.", "A non-collinear magnetic order, of which none was calculated, is likely to be lower.", "In its magnetic order, a distortion shifts atoms by up to 0.02 Å, which is averaged out in the structure that is given."]}, "run_times": {"this_property": ["Our DFT code, r²SCAN+U single point with Bader charges (30 atoms, 140 k-points, spin-polarised): 2.1 min on 16 vCPUs (Intel Xeon)."]}}